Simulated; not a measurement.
{"formula": "La4NiO8", "space_group": "Cmmm", "property": "shifts of the vibrations at Γ with pressure", "method": {"name": "harmonic modes at Γ, from force constants by perturbation theory in r²SCAN+U, in cells with 2% less and more volume, with the shape and atoms relaxed", "program": "The DFT code, with our own scripts for the modes and their slopes", "known_error": "In our tests on 14 insulators without moments, half of 62 measured slopes, all under 10 cm⁻¹ per GPa, were met within 0.4, and nine in ten within 1.1."}, "notes": ["A Grüneisen parameter is −d ln ν/d ln V, and a slope is that times the frequency over the bulk modulus, both at zero pressure and 0 K.", "A line whose frequency is imaginary or zero is given no shift.", "Under 50 cm⁻¹ neither a Grüneisen parameter nor a slope counts as a value, since a small error in the forces can change them much.", "In our tests, two codes' Grüneisen parameters differed by up to 0.15 for lines above 170 cm⁻¹, and mostly by up to 0.4 for those from 90 to 150, and none under 90 was compared. For a line near 90 cm⁻¹ that pressure softens fast, they were −5.9 and −4.4.", "Polar modes are taken at their transverse frequencies.", "A negative frequency is an imaginary one.", "The remaining notes are on the crystal's structure and ground state.", "In a compound of low-spin Fe, Co or Ni without moments, the gap in r²SCAN+U can be too wide as well as too narrow."], "caution": "Some of these results are doubtful; see the notes after them.", "values": {"highest_mode_slope_cm-1_per_GPa": null, "highest_mode_gruneisen_parameter": null, "least_gruneisen_parameter_of_modes_from_50_cm-1": null, "modes": [{"frequency_cm-1": -130, "symmetry": "B3g", "allowed_in": "Raman", "gruneisen_parameter": null, "slope_cm-1_per_GPa": null, "kinetic_energy_and_motion": "O 73%, La 27%"}, {"frequency_cm-1": -47, "symmetry": "B1u", "allowed_in": "infrared", "gruneisen_parameter": null, "slope_cm-1_per_GPa": null, "kinetic_energy_and_motion": "O 53%, La 45%"}, {"frequency_cm-1": 28, "symmetry": "B3u", "allowed_in": "infrared", "gruneisen_parameter": null, "slope_cm-1_per_GPa": null, "kinetic_energy_and_motion": "O 77%, La 23%"}, {"frequency_cm-1": 70, "symmetry": "B1g", "allowed_in": "Raman", "gruneisen_parameter": null, "slope_cm-1_per_GPa": null, "kinetic_energy_and_motion": "La 95%"}, {"frequency_cm-1": 113, "symmetry": "B3g", "allowed_in": "Raman", "gruneisen_parameter": null, "slope_cm-1_per_GPa": null, "kinetic_energy_and_motion": "La 78%, O 22%"}, {"frequency_cm-1": 119, "symmetry": "B2u", "allowed_in": "infrared", "gruneisen_parameter": null, "slope_cm-1_per_GPa": null, "kinetic_energy_and_motion": "La 98%"}, {"frequency_cm-1": 138, "symmetry": "B1g", "allowed_in": "Raman", "gruneisen_parameter": null, "slope_cm-1_per_GPa": null, "kinetic_energy_and_motion": "La 93%"}, {"frequency_cm-1": 151, "symmetry": "B3g", "allowed_in": "Raman", "gruneisen_parameter": null, "slope_cm-1_per_GPa": null, "kinetic_energy_and_motion": "La 94%"}, {"frequency_cm-1": 157, "symmetry": "B3u", "allowed_in": "infrared", "gruneisen_parameter": null, "slope_cm-1_per_GPa": null, "kinetic_energy_and_motion": "La 69%, O 24%"}, {"frequency_cm-1": 165, "symmetry": "Ag", "allowed_in": "Raman", "gruneisen_parameter": null, "slope_cm-1_per_GPa": null, "kinetic_energy_and_motion": "La 98%"}, {"frequency_cm-1": 200, "symmetry": "B3u", "allowed_in": "infrared", "gruneisen_parameter": null, "slope_cm-1_per_GPa": null, "kinetic_energy_and_motion": "O 44%, La 31%, Ni 24%; shifts NiO₆ groups"}, {"frequency_cm-1": 204, "symmetry": "B1u", "allowed_in": "infrared", "gruneisen_parameter": null, "slope_cm-1_per_GPa": null, "kinetic_energy_and_motion": "La 60%, O 31%"}, {"frequency_cm-1": 207, "symmetry": "B2u", "allowed_in": "infrared", "gruneisen_parameter": null, "slope_cm-1_per_GPa": null, "kinetic_energy_and_motion": "Ni 39%, O 38%, La 23%; shifts NiO₆ groups"}, {"frequency_cm-1": 222, "symmetry": "B1u", "allowed_in": "infrared", "gruneisen_parameter": null, "slope_cm-1_per_GPa": null, "kinetic_energy_and_motion": "O 55%, Ni 27%, La 19%"}, {"frequency_cm-1": 225, "symmetry": "B1g", "allowed_in": "Raman", "gruneisen_parameter": null, "slope_cm-1_per_GPa": null, "kinetic_energy_and_motion": "O 98%; turns NiO₆ groups"}, {"frequency_cm-1": 230, "symmetry": "Ag", "allowed_in": "Raman", "gruneisen_parameter": null, "slope_cm-1_per_GPa": null, "kinetic_energy_and_motion": "La 96%"}, {"frequency_cm-1": 236, "symmetry": "B2g", "allowed_in": "Raman", "gruneisen_parameter": null, "slope_cm-1_per_GPa": null, "kinetic_energy_and_motion": "O 100%; turns NiO₆ groups"}, {"frequency_cm-1": 237, "symmetry": "B3g", "allowed_in": "Raman", "gruneisen_parameter": null, "slope_cm-1_per_GPa": null, "kinetic_energy_and_motion": "O 100%; turns NiO₆ groups"}, {"frequency_cm-1": 296, "symmetry": "B1g", "allowed_in": "Raman", "gruneisen_parameter": null, "slope_cm-1_per_GPa": null, "kinetic_energy_and_motion": "O 90%"}, {"frequency_cm-1": 326, "symmetry": "B3u", "allowed_in": "infrared", "gruneisen_parameter": null, "slope_cm-1_per_GPa": null, "kinetic_energy_and_motion": "O 92%; bends NiO₆ groups"}, {"frequency_cm-1": 334, "symmetry": "B2u", "allowed_in": "infrared", "gruneisen_parameter": null, "slope_cm-1_per_GPa": null, "kinetic_energy_and_motion": "O 71%, Ni 28%; stretches Ni–O antisymmetrically"}, {"frequency_cm-1": 342, "symmetry": "B1u", "allowed_in": "infrared", "gruneisen_parameter": null, "slope_cm-1_per_GPa": null, "kinetic_energy_and_motion": "O 96%; bends NiO₆ groups"}, {"frequency_cm-1": 354, "symmetry": "Au", "allowed_in": "neither Raman nor infrared", "gruneisen_parameter": null, "slope_cm-1_per_GPa": null, "kinetic_energy_and_motion": "O 100%; bends NiO₆ groups"}, {"frequency_cm-1": 376, "symmetry": "B3g", "allowed_in": "Raman", "gruneisen_parameter": null, "slope_cm-1_per_GPa": null, "kinetic_energy_and_motion": "O 100%; bends NiO₆ groups"}, {"frequency_cm-1": 382, "symmetry": "B1g", "allowed_in": "Raman", "gruneisen_parameter": null, "slope_cm-1_per_GPa": null, "kinetic_energy_and_motion": "O 100%; bends NiO₆ groups"}, {"frequency_cm-1": 393, "symmetry": "Ag", "allowed_in": "Raman", "gruneisen_parameter": null, "slope_cm-1_per_GPa": null, "kinetic_energy_and_motion": "O 96%; stretches La–O"}, {"frequency_cm-1": 417, "symmetry": "B2u", "allowed_in": "infrared", "gruneisen_parameter": null, "slope_cm-1_per_GPa": null, "kinetic_energy_and_motion": "O 81%, Ni 16%; stretches La–O"}, {"frequency_cm-1": 425, "symmetry": "Ag", "allowed_in": "Raman", "gruneisen_parameter": null, "slope_cm-1_per_GPa": null, "kinetic_energy_and_motion": "O 99%"}, {"frequency_cm-1": 450, "symmetry": "B1u", "allowed_in": "infrared", "gruneisen_parameter": null, "slope_cm-1_per_GPa": null, "kinetic_energy_and_motion": "O 84%, Ni 15%; bends NiO₆ groups"}, {"frequency_cm-1": 473, "symmetry": "B3u", "allowed_in": "infrared", "gruneisen_parameter": null, "slope_cm-1_per_GPa": null, "kinetic_energy_and_motion": "O 84%, Ni 16%; bends NiO₆ groups"}, {"frequency_cm-1": 534, "symmetry": "B2u", "allowed_in": "infrared", "gruneisen_parameter": null, "slope_cm-1_per_GPa": null, "kinetic_energy_and_motion": "O 91%; bends NiO₆ groups"}, {"frequency_cm-1": 540, "symmetry": "Ag", "allowed_in": "Raman", "gruneisen_parameter": null, "slope_cm-1_per_GPa": null, "kinetic_energy_and_motion": "O 100%; bends NiO₆ groups"}, {"frequency_cm-1": 556, "symmetry": "B2g", "allowed_in": "Raman", "gruneisen_parameter": null, "slope_cm-1_per_GPa": null, "kinetic_energy_and_motion": "O 100%; stretches Ni–O antisymmetrically"}, {"frequency_cm-1": 648, "symmetry": "Ag", "allowed_in": "Raman", "gruneisen_parameter": null, "slope_cm-1_per_GPa": null, "kinetic_energy_and_motion": "O 100%; stretches Ni–O"}, {"frequency_cm-1": 661, "symmetry": "B3u", "allowed_in": "infrared", "gruneisen_parameter": null, "slope_cm-1_per_GPa": null, "kinetic_energy_and_motion": "O 63%, Ni 37%; stretches Ni–O antisymmetrically"}, {"frequency_cm-1": 674, "symmetry": "B1u", "allowed_in": "infrared", "gruneisen_parameter": null, "slope_cm-1_per_GPa": null, "kinetic_energy_and_motion": "O 64%, Ni 36%; stretches Ni–O antisymmetrically"}], "bulk_modulus_GPa": 136, "percent_change_of_axes_for_1_percent_of_volume": {"a": 0.32, "b": 0.31, "c": 0.36}}, "structure": {"cell": {"a": 5.307, "b": 12.716, "c": 5.315}, "sites": [["La", "4i", 0, 0.3674, 0], ["La", "4j", 0, 0.1336, 0.5], ["Ni", "2a", 0, 0, 0], ["O", "4i", 0, 0.157, 0], ["O", "4j", 0, 0.3123, 0.5], ["O", "8o", 0.2484, 0, 0.2373]], "relaxed_in": "r²SCAN+U (U = 2.4 eV on Ni)", "starting_structure": "a calculated one from the Alexandria database"}, "ground_state": {"method": "r²SCAN+U", "program": "dft", "energy_above_hull_meV_per_atom": 81, "magnetic_order": "none"}, "notes_on_the_results": {"notes": ["The line at 28 cm⁻¹ would turn imaginary within the range of volume, so its slope holds only close to the relaxed crystal.", "An imaginary frequency means that in r²SCAN+U the crystal would distort along that vibration. Moving the atoms along the vibration at 130i cm⁻¹ would lower the space group to C2/m.", "No shift counts as a value, since the structure is unstable as calculated.", "Its harmonic spectrum, by frozen waves, has a mode of 130i cm⁻¹ at Γ, so the crystal may distort at 0 K, and all of this is for the undistorted structure."]}, "run_times": {"this_property": ["r²SCAN+U relaxation in a fixed cell, 6 runs (13 atoms, 200 k-points): from 11 s (1 step) to 18 s (5 steps) on 16 vCPUs (AMD EPYC), summing to 89 s.", "r²SCAN+U DFPT Γ-point phonons with their ground state, 3 runs (13 atoms, 120 k-points): 38 to 98 s each on 16 vCPUs (Intel Xeon), summing to 3.4 min.", "Together these used 78 vCPU-minutes."]}}